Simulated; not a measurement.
{"material": "amorphous SiO₂/largely crystalline HfO₂ with an oxide layer of 75% Ce and 25% Gd", "family": "dipole layers between amorphous silica and largely crystalline hafnia", "design": {"dopant": "Ce", "codopant": "Gd", "share": 25}, "added_cations_1e14_per_cm2": {"Ce": 5.44, "Gd": 1.81}, "method": "Learned potentials made this structure. NEP89 quenched the two films, and PET-MAD relaxed them, and then, with every mass set to 25 u, melted the middle of the stack at 5000 K, held it at 3200 K for 4.5 ps, cooled it to 1400 K in 9 ps and then to 100 K, and relaxed it. r²SCAN in VASP at 420 eV (PAW, Γ point, dipole correction) then relaxed it for up to 12 steps, towards 0.12 eV/Å. Atoms tagged 0 stayed where the potentials put them, and those tagged 2 moved as one body. A threshold shift is the vacuum step of a blank, which is the same stack with a layer of HfO₂, less this stack's. The learned potential is poor for open 4f shells, so it melted Y in place of Gd, and only the DFT relaxation tells the two apart. There Gd is trivalent, with its 4f electrons held in the core, so their levels are left out of the gap. Our DFT code has no PAW file of Eu, Gd or Yb with 4f in the core, so VASP calculated these cells. The undoped ones are our DFT code's.", "check_against_measurements": "This method missed its check: for six elements, differences between mean shifts were 0.32 V off, where 0.25 was allowed and predicting no change gives 0.44. That supports a large change's direction, and not its size. The other quantities are unchecked. No measured shift was compared for Ce. Measured with Gd alone, in other stacks: about −0.35 V from a cap of unknown dose, though +0.11 V without the gate's silicon overlayer (Caraveo-Frescas et al., Applied Physics Letters, 2012).", "limits": "There is no silicon channel, gate metal or fixed charge, and the layer was put at the interface by hand. The potentials have no explicit long-range electrostatics. PET-MAD's energies favour large dipoles more than r²SCAN's do, so it probably exaggerates differences between layers. The slab's free faces can set its gap. The melt's height is fixed by an assumed volume for each oxide, which the added thickness mostly repeats.", "note": "This is one small glass. Its step scatters from glass to glass by 0.6 to 1.2 V, depending on the layer, so only the mean of many is a prediction. A state's shares are of its weight inside VASP's PAW spheres, and another division would give other shares.", "zero_of_the_shifts": "The blank only adds HfO₂ to HfO₂, which should shift nothing, yet its vacuum step lies 0.26 ± 0.05 V from that of the stack with no layer, for an unknown cause. So the zero of these shifts is unsure by about that much, and those from the blank were mostly more negative than the measured ones.", "threshold_shift_of_all_cells_V": {"mean": -0.508, "standard_error": 0.065, "cells": 121, "mean_from_the_stack_with_no_layer": -0.233}, "r2SCAN": {"vacuum_step_hafnia_less_silica_eV": -1.293, "slab_gap_eV": 1.466, "highest_filled_state_shares": {"Si": 0.0, "O": 0.89, "Hf": 0.09, "Ce": 0.02, "Gd": 0.0}, "lowest_empty_state_shares": {"Si": 0.0, "O": 0.0, "Hf": 0.0, "Ce": 1.0, "Gd": 0.0}, "threshold_shift_V": -0.849, "largest_force_left_eV_per_angstrom": 0.206, "dopants": {"Ce": {"effective_coordination_number": 5.27, "oxygen_bond_angstrom": 2.246, "share_of_its_oxygens_on_Si": 0.32, "share_of_its_oxygens_on_Hf": 0.55}, "Gd": {"effective_coordination_number": 4.93, "oxygen_bond_angstrom": 2.251, "share_of_its_oxygens_on_Si": 0.3, "share_of_its_oxygens_on_Hf": 0.8}}, "Si_O_Si_bridges": 41, "oxygens_on_one_Si": 14, "O_O_bonds": 0}, "structure_from_the_learned_potentials": {"cell_angstrom": [10.5, 10.5, 30.0], "elements": "Si Si O O O Si O Si Si O O Si O O Si O O O O O O Si O O Si Si Si Si O O O Si O O O O Si O Si O O O O O Si O O O Si O O Si O Si O O Si O O O Si O Si O O O O O Si O Si O Hf O Hf O O O O O O O O O Hf Hf Hf Hf O O O O O O O Hf Hf Hf O O O O O Hf Hf O O O O Hf O Hf O O O Hf O Hf Hf O Hf O O Hf O O O O Hf Hf Hf O Hf O O O O O Hf O Hf O O O Ce O O Ce O O Ce Ce Gd O Ce O O Ce O O Gd O O O O O O", "tags": "11010011101110000100101101000010011000100000001101111100010111110011101111111111112121212122211211222122222122221212212212121221212111212111122211111111111111111111111", "positions_angstrom": [[7.123, 10.318, 16.179], [5.731, 7.533, 9.843], [6.332, 1.3, 5.494], [2.259, 4.776, 12.984], [5.314, 8.679, 8.701], [4.929, 1.329, 6.347], [10.153, 2.182, 16.017], [7.633, 2.904, 10.438], [9.171, 2.766, 14.858], [9.841, 3.925, 7.221], [6.104, 2.962, 10.964], [5.603, 5.032, 18.439], [8.501, 3.329, 11.731], [1.359, 10.039, 5.74], [8.41, 9.022, 7.688], [3.289, 8.158, 5.92], [5.456, 6.79, 6.717], [4.163, 9.296, 15.006], [3.045, 9.826, 7.933], [9.927, 9.384, 7.259], [4.503, 6.563, 10.292], [8.284, 3.799, 7.682], [2.133, 1.048, 10.498], [3.291, 9.855, 12.405], [10.483, 0.13, 6.385], [9.994, 3.676, 12.245], [7.74, 1.018, 6.268], [6.879, 6.454, 7.411], [4.402, 2.863, 6.427], [0.426, 1.409, 7.255], [10.199, 0.441, 10.081], [3.821, 6.833, 6.7], [3.861, 0.31, 5.657], [4.027, 1.873, 12.126], [5.802, 3.242, 13.617], [8.003, 7.577, 7.083], [0.567, 2.962, 7.647], [3.082, 6.84, 8.178], [0.684, 1.721, 10.366], [7.867, 2.301, 7.254], [8.279, 9.181, 9.28], [9.19, 0.723, 5.514], [6.716, 6.516, 9.031], [3.444, 5.372, 6.073], [4.472, 10.071, 8.706], [1.948, 3.514, 7.072], [4.115, 7.266, 13.492], [4.442, 0.047, 10.233], [2.856, 9.693, 6.303], [6.358, 0.861, 12.696], [7.822, 1.328, 10.008], [3.416, 5.795, 9.379], [6.234, 8.189, 11.227], [7.829, 0.391, 13.241], [8.104, 3.951, 9.274], [0.556, 2.949, 9.265], [3.469, 4.04, 7.023], [0.006, 5.064, 11.647], [7.447, 10.14, 7.05], [6.021, 3.741, 17.628], [5.567, 2.315, 12.364], [0.396, 2.4, 11.801], [1.54, 5.625, 11.836], [10.012, 3.748, 13.871], [3.98, 4.497, 8.528], [5.157, 0.792, 7.881], [2.194, 5.438, 10.343], [8.469, 10.126, 11.936], [3.41, 0.581, 11.356], [7.414, 4.981, 6.986], [8.663, 10.464, 10.312], [4.609, 4.948, 15.468], [2.254, 3.861, 18.864], [8.133, 5.402, 18.469], [3.937, 1.46, 20.277], [2.299, 9.964, 17.191], [0.321, 10.15, 18.816], [9.899, 7.924, 16.774], [8.169, 2.099, 18.535], [6.042, 9.325, 16.942], [4.378, 10.322, 19.062], [5.79, 2.311, 20.759], [2.351, 9.58, 24.498], [3.98, 5.101, 18.716], [2.349, 2.895, 22.972], [0.6, 6.41, 20.404], [5.848, 8.144, 22.978], [8.978, 9.399, 19.264], [4.099, 6.741, 22.492], [0.696, 2.445, 18.695], [9.35, 9.576, 24.503], [7.599, 9.263, 22.685], [2.348, 1.519, 24.445], [9.411, 7.971, 20.68], [2.321, 2.695, 20.8], [4.101, 0.23, 24.07], [0.861, 6.358, 17.034], [7.818, 6.39, 20.311], [2.35, 6.77, 24.448], [0.599, 9.263, 22.682], [0.602, 6.742, 22.491], [5.764, 7.867, 20.788], [0.599, 4.013, 22.68], [5.849, 2.896, 22.972], [7.6, 0.229, 24.071], [2.347, 4.328, 24.499], [7.598, 6.743, 22.492], [0.483, 5.118, 18.767], [4.098, 1.492, 22.488], [7.6, 5.479, 24.071], [0.602, 1.491, 22.487], [9.35, 2.895, 22.972], [5.979, 5.381, 20.028], [5.851, 4.324, 24.501], [9.283, 0.215, 20.714], [4.099, 5.479, 24.073], [7.601, 1.491, 22.488], [5.811, 3.24, 15.644], [0.6, 5.479, 24.07], [9.35, 6.766, 24.445], [0.5, 1.324, 20.361], [4.1, 4.014, 22.684], [2.407, 7.894, 20.866], [9.35, 8.145, 22.976], [2.251, 0.168, 20.478], [4.103, 9.266, 22.681], [9.35, 1.515, 24.441], [9.395, 5.432, 20.823], [2.351, 8.146, 22.975], [5.79, 8.817, 18.978], [0.6, 0.23, 24.068], [7.671, 7.874, 18.772], [3.967, 6.506, 20.371], [7.916, 3.481, 15.576], [5.849, 9.573, 24.506], [1.132, 7.536, 18.711], [9.35, 4.326, 24.499], [9.386, 2.685, 20.865], [7.685, 1.592, 20.38], [3.949, 7.821, 18.762], [2.339, 9.191, 19.104], [5.851, 1.514, 24.44], [7.6, 4.014, 22.682], [5.847, 6.765, 24.447], [2.152, 8.43, 13.767], [7.432, 9.899, 14.534], [0.713, 9.815, 14.613], [8.089, 6.784, 16.629], [8.745, 1.512, 13.889], [1.943, 4.514, 16.885], [9.351, 3.636, 17.931], [5.481, 8.73, 13.168], [2.705, 4.014, 14.912], [1.417, 7.2, 12.248], [0.232, 10.433, 16.466], [2.322, 5.312, 20.519], [3.941, 2.319, 15.562], [4.54, 7.071, 15.859], [6.472, 7.31, 14.991], [7.09, 10.259, 19.609], [4.154, 0.537, 16.731], [8.491, 10.19, 17.037], [2.205, 6.996, 15.634], [3.549, 2.288, 18.513], [5.908, 6.405, 17.558], [6.305, 1.204, 16.112], [9.737, 5.385, 16.344]]}, "structure_after_r2SCAN": {"cell_angstrom": [10.5, 10.5, 30.0], "elements": "Si Si O O O Si O Si Si O O Si O O Si O O O O O O Si O O Si Si Si Si O O O Si O O O O Si O Si O O O O O Si O O O Si O O Si O Si O O Si O O O Si O Si O O O O O Si O Si O Hf O Hf O O O O O O O O O Hf Hf Hf Hf O O O O O O O Hf Hf Hf O O O O O Hf Hf O O O O Hf O Hf O O O Hf O Hf Hf O Hf O O Hf O O O O Hf Hf Hf O Hf O O O O O Hf O Hf O O O Ce O O Ce O O Ce Ce Gd O Ce O O Ce O O Gd O O O O O O", "tags": "11010011101110000100101101000010011000100000001101111100010111110011101111111111112121212122211211222122222122221212212212121221212111212111122211111111111111111111111", "positions_angstrom": [[6.874, 10.416, 16.004], [5.715, 7.518, 9.832], [6.332, 1.3, 5.494], [2.033, 4.91, 12.874], [5.314, 8.679, 8.701], [4.929, 1.329, 6.347], [9.977, 2.271, 15.911], [7.554, 2.88, 10.367], [8.982, 2.82, 14.75], [9.841, 3.925, 7.221], [6.012, 3.016, 10.825], [5.308, 5.155, 18.212], [8.42, 3.216, 11.69], [1.359, 10.039, 5.74], [8.41, 9.022, 7.688], [3.289, 8.158, 5.92], [5.456, 6.79, 6.717], [3.863, 9.267, 14.907], [3.045, 9.826, 7.933], [9.927, 9.384, 7.259], [4.481, 6.551, 10.288], [8.284, 3.799, 7.682], [2.074, 1.019, 10.412], [3.181, 9.918, 12.348], [10.483, 0.13, 6.385], [9.901, 3.669, 12.147], [7.74, 1.018, 6.268], [6.879, 6.454, 7.411], [4.402, 2.863, 6.427], [0.426, 1.409, 7.255], [10.12, 0.48, 10.089], [3.821, 6.833, 6.7], [3.861, 0.31, 5.657], [3.916, 1.952, 12.021], [5.685, 3.394, 13.442], [8.003, 7.577, 7.083], [0.567, 2.962, 7.647], [3.082, 6.84, 8.178], [0.641, 1.723, 10.346], [7.867, 2.301, 7.254], [8.279, 9.181, 9.28], [9.19, 0.723, 5.514], [6.716, 6.516, 9.031], [3.444, 5.372, 6.073], [4.472, 10.071, 8.706], [1.948, 3.514, 7.072], [3.797, 7.315, 13.333], [4.428, 0.047, 10.233], [2.856, 9.693, 6.303], [6.242, 0.969, 12.594], [7.718, 1.308, 9.934], [3.396, 5.788, 9.367], [6.21, 8.181, 11.217], [7.676, 0.431, 13.145], [8.104, 3.951, 9.274], [0.556, 2.949, 9.265], [3.469, 4.04, 7.023], [-0.161, 5.049, 11.47], [7.447, 10.14, 7.05], [5.74, 3.88, 17.378], [5.456, 2.41, 12.231], [0.382, 2.421, 11.785], [1.342, 5.696, 11.669], [9.89, 3.774, 13.777], [3.98, 4.497, 8.528], [5.157, 0.792, 7.881], [2.116, 5.443, 10.252], [8.354, 10.147, 11.89], [3.352, 0.621, 11.286], [7.414, 4.981, 6.986], [8.591, 10.475, 10.279], [4.268, 4.959, 15.25], [1.936, 4.017, 18.638], [7.761, 5.551, 18.217], [3.602, 1.606, 19.994], [1.968, 10.047, 16.944], [-0.001, 10.282, 18.565], [9.591, 8.088, 16.454], [7.811, 2.22, 18.269], [5.784, 9.427, 16.731], [4.053, 10.441, 18.822], [5.454, 2.438, 20.472], [2.013, 9.714, 24.204], [3.679, 5.228, 18.468], [2.011, 3.03, 22.678], [0.262, 6.557, 20.132], [5.51, 8.279, 22.684], [8.656, 9.543, 19.021], [3.761, 6.875, 22.198], [0.383, 2.619, 18.48], [9.013, 9.71, 24.208], [7.261, 9.397, 22.391], [2.01, 1.654, 24.151], [9.086, 8.1, 20.419], [2.003, 2.844, 20.534], [3.763, 0.364, 23.776], [0.494, 6.492, 16.788], [7.494, 6.535, 20.059], [2.012, 6.904, 24.153], [0.262, 9.397, 22.388], [0.264, 6.876, 22.197], [5.423, 7.991, 20.518], [0.261, 4.147, 22.385], [5.511, 3.031, 22.678], [7.262, 0.363, 23.777], [2.009, 4.462, 24.205], [7.26, 6.877, 22.198], [0.155, 5.272, 18.505], [3.76, 1.626, 22.194], [7.262, 5.614, 23.777], [0.264, 1.625, 22.192], [9.012, 3.03, 22.678], [5.659, 5.519, 19.797], [5.513, 4.458, 24.207], [8.956, 0.362, 20.443], [3.761, 5.614, 23.779], [7.263, 1.626, 22.194], [5.554, 3.303, 15.433], [0.262, 5.613, 23.776], [9.012, 6.901, 24.151], [0.173, 1.461, 20.094], [3.762, 4.148, 22.39], [2.071, 8.036, 20.582], [9.012, 8.28, 22.682], [1.918, 0.326, 20.191], [3.765, 9.4, 22.387], [9.012, 1.65, 24.147], [9.069, 5.566, 20.526], [2.013, 8.28, 22.681], [5.465, 8.946, 18.741], [0.262, 0.364, 23.774], [7.357, 8.013, 18.528], [3.638, 6.638, 20.099], [7.694, 3.522, 15.411], [5.511, 9.708, 24.212], [0.77, 7.694, 18.439], [9.012, 4.46, 24.205], [9.035, 2.82, 20.566], [7.337, 1.708, 20.108], [3.616, 7.953, 18.487], [2.007, 9.318, 18.868], [5.513, 1.648, 24.145], [7.262, 4.148, 22.388], [5.509, 6.899, 24.153], [1.856, 8.514, 13.534], [7.226, 9.921, 14.408], [0.471, 9.992, 14.321], [7.727, 6.929, 16.393], [8.61, 1.501, 13.855], [1.656, 4.708, 16.664], [9.027, 3.765, 17.764], [5.277, 8.711, 13.072], [2.318, 3.952, 14.741], [1.152, 7.284, 11.974], [-0.064, 10.469, 16.22], [1.988, 5.47, 20.239], [3.73, 2.344, 15.277], [4.112, 7.045, 15.674], [6.152, 7.38, 14.775], [6.756, 10.376, 19.37], [3.88, 0.548, 16.468], [8.216, 10.311, 16.898], [1.817, 7.183, 15.414], [3.207, 2.443, 18.251], [5.572, 6.543, 17.332], [6.071, 1.295, 15.858], [9.38, 5.53, 16.122]]}, "run_times": ["melt and quench of 2 cells with the learned potential PET-MAD, 64 runs (167 atoms): 2,707 to 6,148 s each on 4 vCPUs (AMD EPYC, Intel Xeon).", "r²SCAN relaxation in VASP, 127 runs (167 atoms): 1,610 to 22,745 s each on 16 vCPUs (AMD EPYC, Intel Xeon).", "HSE06 single point in VASP, 4 runs (167 atoms): 1,684 to 2,945 s each on 16 vCPUs (AMD EPYC, Intel Xeon).", "r²SCAN relaxation in VASP, with no result as it passed its time limit: 24,004 s on 16 vCPUs (Intel Xeon)."]}